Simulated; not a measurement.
{"formula": "Y6P3TeS2", "space_group": "C2/m", "property": "relaxed structure and formation energy", "method": {"name": "r²SCAN", "program": "dft", "known_error": "On compounds other than oxides and halides in our tests, it missed measured formation enthalpies by 0.06 eV per atom and volumes by 1.6% on average. Its competing phases and elements may have used any of our builds. Put on one zero, their energies agreed within 0.13 meV per atom in nine of ten, but about one magnetic run in fifty ended in another state."}, "notes": ["A learned potential took the relaxation's first steps, and DFT finished it. No distortion of lower symmetry was looked for, except any that an order of spins or orbitals brings, so the crystal may be unstable against one.", "The values with spin–orbit coupling rest on a further run, with no atom moved. All the others leave it out.", "The hull is built from a list of measured and predicted phases of these elements, in the same method. Most of those were relaxed by a learned potential and then loosely by DFT, which in a few left the potential's cell as it was.", "In our tests the cohesive energies of 22 transition metals missed by 0.4 eV per atom on average, and a compound carries its elements' errors in proportion.", "The states at the Fermi level are averaged over about 0.1 eV.", "A label such as Y1 counts that element's sites, in the structure's order.", "The formation energy is relative to hcp Y (ferromagnetic in r²SCAN, unlike the real metal; the moments lower that metal by about 40 meV per Y atom), black P (measured enthalpies usually start from red P or else from white P, which lies higher), trigonal Te and orthorhombic S₈.", "Our list of phases has no other structure of this formula, so none was compared."], "structure": {"cell": {"a": 17.688, "b": 4.024, "c": 8.152, "beta": 104.03}, "sites": [["Y", "4i", 0.1647, 0, 0.0894], ["Y", "4i", 0.1763, 0, 0.5805], ["Y", "4i", 0.4986, 0, 0.7753], ["P", "2a", 0, 0, 0], ["P", "4i", 0.3352, 0, 0.6688], ["Te", "2c", 0, 0, 0.5], ["S", "4i", 0.3314, 0, 0.1646]], "relaxed_in": "r²SCAN", "before_relaxation": {"source": "a calculated one from the Alexandria database", "space_group": "C2/m", "cell": {"a": 17.706, "b": 4.029, "c": 8.155, "beta": 104.06}, "sites": [["Y", "4i", 0.1649, 0, 0.0888], ["Y", "4i", 0.1765, 0, 0.5809], ["Y", "4i", 0.4987, 0, 0.7754], ["P", "2a", 0, 0, 0], ["P", "4i", 0.3355, 0, 0.669], ["Te", "2c", 0, 0, 0.5], ["S", "4i", 0.3316, 0, 0.1652]]}}, "values": {"formation_energy_eV_per_atom": -1.995, "energy_above_hull_meV_per_atom": 39, "cohesive_energy_eV_per_atom": 5.58, "band_gap_eV": 0.0, "states_at_fermi_level_per_eV_per_atom": 0.33, "unenhanced_sommerfeld_coefficient_mJ_per_K2_per_mol_of_atoms": 0.78, "density_g_per_cm3": 4.83, "volume_Å3_per_atom": 23.45, "magnetic_order": "none", "formation_energy_with_spin_orbit_eV_per_atom": -1.994, "band_gap_with_spin_orbit_eV": 0.0, "states_at_fermi_level_with_spin_orbit_per_eV_per_atom": 0.33, "dimensions_of_bonding": 3, "is_polar": false, "nearest_neighbours_Å": {"Y–P": 2.72, "Y–S": 2.86, "Y–Te": 3.02}, "neighbours": {"Y1": "3 P (2 at 2.82 and 1 at 2.83 Å) and 3 S (1 at 2.86 and 2 at 2.90 Å) [YP₃S₃ octahedron]", "Y2": "3 P (1 at 2.73 and 2 at 2.83 Å), 2 S at 2.92 Å and 1 Te at 3.03 Å [YP₃S₂Te octahedron, angles 86 to 95°]", "Y3": "3 P (2 at 2.72 and 1 at 2.81 Å), 1 S at 2.93 Å, 2 Te at 3.02 Å and 1 Y at 3.65 Å [YP₃STe₂ octahedron, angles 84 to 96°]", "P1": "6 Y (4 at 2.72 and 2 at 2.83 Å)", "P2": "6 Y at 2.73 to 2.83 Å", "Te": "6 Y (4 at 3.02 and 2 at 3.03 Å)", "S": "6 Y at 2.86 to 2.93 Å"}, "lowest_mixture_of_other_formulas": [{"formula": "Y2PS", "space_group": "R-3m", "share_of_atoms": 0.667, "formation_energy_eV_per_atom": -2.142, "structure_is_from": "the Materials Project"}, {"formula": "Y2PTe", "space_group": "P6_3/mmc", "share_of_atoms": 0.333, "formation_energy_eV_per_atom": -1.819, "structure_is_by_analogy": true}], "energy_above_that_mixture_meV_per_atom": 39}, "notes_on_the_results": {"notes": ["Through its 3 P and 3 S, Y1 shares edges with 12 Y, and corners with 6 Y (Y–P/S–Y 176 to 180°). Through its 3 P, 1 Te and 2 S, Y2 shares edges with 12 Y, and corners with 6 Y (Y–P/S/Te–Y 176 to 180°). Through its 3 P, 2 Te and 1 S, Y3 shares edges with 12 Y, and corners with 6 Y (Y–P/S/Te–Y 177 to 180°).", "No lower state came from starting with parallel spins."]}, "run_times": {"relaxation_and_ground_state": ["The learned potential PET-MAD, first guess at the structure, which DFT may not use (12 atoms): 12 s on 4 vCPUs (AMD EPYC).", "r²SCAN single point, 2 runs (12 atoms): 16 s (135 k-points, light settings) and 17 s (36 k-points, spin-polarised) on 4 vCPUs (AMD EPYC).", "r²SCAN single point, 3 runs (12 atoms): from 11 s (135 k-points, spin-polarised, light settings) to 12 s (288 k-points) on 16 vCPUs (AMD EPYC), summing to 35 s.", "r²SCAN relaxation (12 atoms, 135 k-points, 4 steps): 10 s on 16 vCPUs (AMD EPYC).", "r²SCAN single point with band energies (12 atoms, 160 k-points, bands at 225 k-points): 13 s on 16 vCPUs (AMD EPYC).", "r²SCAN single point with density of states (12 atoms, 80 k-points, 640-point k-mesh for the density of states): 12 s on 16 vCPUs (AMD EPYC).", "r²SCAN+SOC single point with density of states (12 atoms, 80 k-points, 640-point k-mesh for the density of states): 43 s on 16 vCPUs (AMD EPYC).", "Together these used 33 vCPU-minutes."]}}